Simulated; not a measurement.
{"formula": "MnFePt2", "space_group": "Cmmm", "property": "Bader charges", "method": {"name": "r²SCAN, with Bader's analysis of the density", "program": "our DFT code", "known_error": "In our tests on over 100 crystals, our DFT code's and VASP's mean charges of an element differed by 0.01 e in the median, and by about 0.3 e at most, in perchlorates, where our DFT code's match a calculation with all the electrons."}, "notes": ["A Bader charge is not an oxidation state: in a salt it's usually smaller, and in an alloy it also counts how the atoms share the space.", "Our own script averages the atoms' charges, and gives any maximum of the density on a bond between two like atoms of a non-metal or metalloid to those atoms.", "Electrons between the atoms, as in an electride, count as an atom's unless the density has a maximum there.", "The values leave out spin–orbit coupling.", "The remaining notes are on the crystal's structure and ground state.", "r²SCAN puts the magnetic metals Cr, Fe and Co too low in energy beside many of their compounds, so one that has been made can seem unstable, most of all where that element is among its competing phases.", "r²SCAN can give a metal moments that are too large, or that the real one lacks, and can choose the wrong order."], "caution": "The crystal's structure or ground state is in some doubt; see the notes after the results.", "structure": {"cell": {"a": 5.615, "b": 7.268, "c": 2.804}, "sites": [["Mn", "2a", 0, 0, 0], ["Fe", "2b", 0.5, 0, 0], ["Pt", "4f", 0.25, 0.25, 0.5]], "relaxed_in": "r²SCAN", "starting_structure": "a calculated one from the Alexandria database"}, "values": {"mean_charges_e": {"Mn": 0.96, "Fe": 0.8, "Pt": -0.88}, "mean_basin_volumes_Å3": {"Mn": 9.9, "Fe": 10.2, "Pt": 18.5}}, "ground_state": {"method": "r²SCAN", "program": "our DFT code", "energy_above_hull_meV_per_atom": 33, "magnetic_order": "antiferromagnetic"}, "notes_on_the_results": {"notes": ["The remaining notes are on the crystal's structure and ground state.", "Another structure of this formula, one from the Materials Project in space group P4/mmm, lies 15 meV per atom below the crystal."]}, "run_times": {"this_property": ["Our DFT code, r²SCAN single point with Bader charges (8 atoms, 810 k-points, spin-polarised): 35 s on 16 vCPUs (Intel Xeon)."]}}